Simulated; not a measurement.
{"formula": "Cu4Zr7S16", "space_group": "R3m", "property": "point defect", "of": {"defect": "interstitial Zr"}, "method": {"name": "r²SCAN supercell at one k-point, searched from several starting structures in PBEsol, corrected for its size, and set against HSE06's band edges", "program": "VASP 6.6.1, with our DFT code for the band edges and the permittivity, and pydefect 0.10.1 for the correction"}, "notes": ["Charges from +4 to −2 were calculated, in a supercell of 81 atoms whose images lie 12.7 Å apart. There, at one mean-value k-point, away from Γ, VASP relaxed 17 defect structures with PBEsol, and then, with r²SCAN, the best at each charge that the defect held. A relaxation stops, often at its first step in the second functional, once it is predicted to gain under 4 meV more in the first or 8 meV in the second, and that gain is counted. One that runs out of steps may have up to 50 meV left. The size correction (after Kumagai and Oba) uses a static permittivity of 18 to 30 by axis, from our DFT code's perturbation theory with r²SCAN. That functional gives this crystal a direct gap of only 0.46 eV, so the permittivity is a rough one, from a coarse k-mesh that avoids the points of high symmetry.", "Where Zr has a partly filled d or f shell, its levels are less sure, since r²SCAN misplaces such a shell.", "Only its likeliest places were calculated, so a lower one may have been missed. Only the nearest neighbours are listed, so longer bonds may be left out.", "The remaining notes are on the crystal's structure and ground state.", "r²SCAN puts Cu's and Ag's filled d levels too high, so such a compound's gap is typically 0.6 to 1.1 eV too narrow, and can close."], "caution": "Some of these results are doubtful; see the notes after them.", "structure": {"cell": {"a": 7.424, "c": 35.788}, "sites": [["Cu", "3a", 0, 0, 0], ["Cu", "3a", 0, 0, 0.119], ["Cu", "3a", 0, 0, 0.2866], ["Cu", "3a", 0, 0, 0.6202], ["Zr", "3a", 0, 0, 0.8099], ["Zr", "9b", 0.1616, 0.8384, 0.3891], ["Zr", "9b", 0.1676, 0.8324, 0.8931], ["S", "3a", 0, 0, 0.1845], ["S", "3a", 0, 0, 0.4304], ["S", "3a", 0, 0, 0.6838], ["S", "3a", 0, 0, 0.9341], ["S", "9b", 0.1612, 0.8388, 0.7658], ["S", "9b", 0.1678, 0.8322, 0.2642], ["S", "9b", 0.1694, 0.8306, 0.0176], ["S", "9b", 0.1743, 0.8257, 0.5178]], "relaxed_in": "r²SCAN", "starting_structure": "a guess, made by putting other elements into another crystal's structure, and relaxing or resizing it with learned potentials"}, "values": {"host_band_gap_eV": 1.09, "stable_charges": [4, 3, 2, 1, 0], "transition_levels": [{"charges": "+4/+3", "above_valence_band_eV": 0.97, "below_conduction_band_eV": 0.12, "kind": "shallow donor"}, {"charges": "+3/+2", "above_valence_band_eV": 1.02, "below_conduction_band_eV": 0.07, "kind": "shallow donor"}, {"charges": "+2/+1", "above_valence_band_eV": 1.06, "below_conduction_band_eV": 0.03, "kind": "shallow donor"}, {"charges": "+1/0", "above_valence_band_eV": 1.08, "below_conduction_band_eV": 0.01, "kind": "shallow donor"}], "formation_energy_with_fermi_level_at_valence_band_top_eV": {"+4": -2.17, "+3": -1.2, "+2": -0.18, "+1": 0.88, "0": 1.96}, "formation_energy_with_fermi_level_in_mid_gap_eV": 0.01, "growth_for_these_energies": {"favours_the_defect": "most", "chemical_potentials_from_elements_at_0_K_eV": {"Zr": -3.76}, "in_equilibrium_with": ["solid CuZr₂S₄ from the Materials Project"]}, "opposite_growth": {"chemical_potentials_from_elements_at_0_K_eV": {"Zr": -4.85}, "in_equilibrium_with": ["solid CuS from the Materials Project", "solid ZrS₃ from the Materials Project"], "adds_to_formation_energy_eV": 1.09}}, "ground_state": {"method": "r²SCAN", "program": "our DFT code", "energy_above_hull_meV_per_atom": 0, "magnetic_order": "none"}, "notes_on_the_results": {"notes": ["Aligned by the mean electrostatic potential, HSE06's valence-band top lies 0.50 eV below r²SCAN's, and its conduction-band bottom 0.13 eV above r²SCAN's, whose gap is 0.46 eV with the supercell's settings. Unless it is said below, a deep level stays put while those edges move, so its depth changes by that edge's shift.", "The level (+4/+3) is shallow: no deeper state of its electron was found by a search that began in PBEsol, and a hydrogen-like model with a calculated band mass of 0.37 free-electron masses binds it by roughly 0.12 eV. The level (+3/+2) is shallow: no deeper state of its electron was found by a search that began in PBEsol, and a hydrogen-like model with a calculated band mass of 0.37 free-electron masses binds it by roughly 0.07 eV. The level (+2/+1) is shallow: no deeper state of its electron was found by a search that began in PBEsol, and a hydrogen-like model with a calculated band mass of 0.37 free-electron masses binds it by roughly 0.031 eV. The level (+1/0) is shallow: no deeper state of its electron was found by a search that began in PBEsol, and a hydrogen-like model with a calculated band mass of 0.37 free-electron masses binds it by under 0.01 eV.", "At a charge of +4, it has 6 S at 2.53 to 2.70 Å and 1 Cu at 2.73 Å.", "From its element at 0 K, whatever else that would form, it costs 3.76 eV less.", "With the Fermi level at the valence-band top, the formation energy is 4.08 eV at a charge of −1 and 5.53 eV at −2. By these runs those charges are never stable, and in a larger cell the defect may not keep them.", "With the Fermi level less than 0.54 eV above the valence-band top its energy is below zero, so it would form until it had pushed the Fermi level back."], "on_the_method": {"known_error": "This sort of defect wasn't checked systematically, but donors' levels deeper than 0.1 eV were 0.4 eV from measured ones on average, and anion vacancies' 0.6 eV; formation energies were 0.5 eV off for Schottky and Frenkel pairs, nearly all in halides, and a like calculation of neutral oxygen vacancies was 0.8 eV off."}}, "run_times": {"this_property": ["Our DFT code, r²SCAN single point (27 atoms, 25 k-points): 12 s on 4 vCPUs (AMD EPYC).", "Our DFT code, HSE06 single point (27 atoms, 32 k-points): 97 s on 32 vCPUs (Intel Xeon).", "Our DFT code, r²SCAN single point with band energies (27 atoms, 32 k-points, bands at 4 k-points): 12 s on 4 vCPUs (AMD EPYC).", "Our DFT code, r²SCAN DFPT permittivity and Born charges with their ground state (27 atoms, 25 k-points): 15 min on 16 vCPUs (AMD EPYC).", "Our DFT code, r²SCAN DFPT Γ-point phonons with their ground state (27 atoms, 25 k-points): 4.1 h on 16 vCPUs (Intel Xeon).", "pydefect, finite-size charge corrections, 22 runs: 2 to 4 s each on 4 vCPUs, summing to 54 s.", "Its runs, timed or not, include those on the perfect crystal, and any on an element, but not those behind its hull of competing phases."]}}